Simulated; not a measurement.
{"formula": "AgBO2", "space_group": "Cc", "property": "point defect", "of": {"defect": "Sr on Ag's site"}, "method": {"name": "r²SCAN supercell at one k-point, searched from several starting structures in PBEsol, corrected for its size, and set against HSE06's band edges", "program": "VASP 6.6.1, with our DFT code for the band edges and the permittivity, and pydefect 0.10.1 for the correction", "known_error": "Twenty donors' levels were 0.15 eV from measured ones on average, but the seven deeper than 0.1 eV were 0.4 off and the worst 1.4; formation energies were 0.5 eV off for Schottky and Frenkel pairs, nearly all in halides, and a like calculation of neutral oxygen vacancies was 0.8 eV off."}, "notes": ["Charges from +1 to −1 were calculated, in a supercell of 72 atoms whose images lie 10.4 Å apart. There, at one mean-value k-point, away from Γ, VASP relaxed ten defect structures with PBEsol, and then, with r²SCAN, the best at each charge that the defect held. A relaxation stops, often at its first step in the second functional, once it is predicted to gain under 4 meV more in the first or 8 meV in the second, and that gain is counted. One that runs out of steps may have up to 50 meV left. The size correction (after Kumagai and Oba) uses a static permittivity of 4.4 to 7.5 by axis.", "Only the nearest neighbours are listed, so longer bonds may be left out.", "The remaining notes are on the crystal's structure and ground state.", "r²SCAN puts Cu's and Ag's filled d levels too high, so such a compound's gap is typically 0.8 to 1.5 eV too narrow, and can close."], "caution": "Some of these results are doubtful; see the notes after them.", "values": {"stable_charges": null, "transition_levels": null, "formation_energy_with_fermi_level_at_valence_band_top_eV": null, "formation_energy_with_fermi_level_in_mid_gap_eV": null}, "structure": {"cell": {"a": 4.263, "b": 12.31, "c": 4.413, "beta": 99.51}, "sites": [["Ag", "4a", 0, 0.2405, 0], ["B", "4a", 0.1445, 0.0493, 0.6115], ["O", "4a", 0.0832, 0.0366, 0.2938], ["O", "4a", 0.2612, 0.1445, 0.7315]], "relaxed_in": "r²SCAN", "starting_structure": "a calculated one from the Open Quantum Materials Database"}, "ground_state": {"method": "r²SCAN", "program": "our DFT code", "energy_above_hull_meV_per_atom": 63, "magnetic_order": "none"}, "notes_on_the_results": {"notes": ["The band edges are HSE06's, by our DFT code, 2.8 eV apart. Aligned by the mean electrostatic potential, HSE06's valence-band top lies 0.68 eV below r²SCAN's, and its conduction-band bottom 0.42 eV above r²SCAN's, whose gap is 1.68 eV with the supercell's settings. Unless it is said below, a deep level stays put while those edges move, so its depth changes by that edge's shift.", "The defect's levels aren't settled, since at a charge of 0 and −1 the whole cell rearranged. Started from the same rearrangement, the perfect supercell gains nothing that matters in PBEsol, so the rearrangement is the defect's own, and reaches too far for this cell.", "The study goes on without counting those runs of the defect, so none of the numbers below is settled. That leaves no calculated state at a charge of 0 and −1, though one there may be stable. It may lie far lower, so any formation energy below may be far too high, and any charge beyond those that were calculated is a guess. As the Fermi level rises through the gap, the defect's charge goes from +1 to 0. (+1/0) isn't settled: at a charge of 0, a state that holds its electron may be missing. It isn't known whether the defect can turn negative.", "At a charge of +1, it has 6 O at 2.41 to 2.77 Å, where Ag had 2 O at 2.11 Å, and lies 0.5 Å off the site, and one O atom has moved 1.1 Å towards the defect's site.", "Formation energy, not settled: 2.47 eV with the Fermi level in mid-gap (1.09 eV at the valence-band top and 3.61 eV or less at the conduction-band bottom), with chemical potentials, counted from the elements at 0 K, of −7.49 eV for Sr and −0.06 eV for Ag, in equilibrium with solid Ag₃B₅O₉ from the Materials Project, solid Ag₃BO₃ from the Materials Project, solid Ag₃O from the Materials Project and solid SrAgB₇O₁₂ from the Materials Project. By these energies the crystal can't form from O₂ at 1000 K and 1 bar (−1.10 eV for O), so, of the growths that its competing phases allow, the one that needs the least of that gas is taken, whether or not it is the best. These energies put the crystal 63 meV per atom above its competing phases of other formulas, so it is taken as level with them, which narrows the chemical potentials' range or fixes them.", "At a charge of 0 and −1 at least one starting structure didn't settle, or rearranged the whole cell, and is left out. Not every starting structure settled in the search for a distortion that traps an electron at a charge of +1, so a lower state at a charge of 0 may have been missed.", "These further numbers aren't settled. States at a charge of 0 and −1 aren't counted, since the whole cell rearranged. If they are counted, then by r²SCAN's own states, at +1, 0 and −1, (+1/−1) lies 1.21 eV above the valence-band top, the metastable (+1/0) lies 0.97 eV below the conduction-band bottom and the uncounted state at a charge of 0 misses being stable by 0.59 eV. The formation energy in mid-gap is then 2.13 eV, under the conditions of growth that favour the defect most.", "The remaining notes are on the crystal's structure and ground state.", "Another structure of this formula, one from the Materials Project in space group Pbcn, lies 63 meV per atom below the crystal."]}, "run_times": {"this_property": ["Our DFT code, r²SCAN single point (8 atoms, 80 k-points): 17 s on 4 vCPUs (AMD EPYC 7R43).", "Our DFT code, HSE06 single point (8 atoms, 80 k-points): 35 s on 16 vCPUs (AMD EPYC).", "Our DFT code, r²SCAN single point with band energies (8 atoms, 240 k-points, bands at 4 k-points): 17 s on 4 vCPUs (AMD EPYC).", "Our DFT code, r²SCAN DFPT Γ-point phonons, permittivity and Born charges with their ground state (8 atoms, 135 k-points, further k-points of its own for the field's response): 34 s on 16 vCPUs (AMD EPYC).", "pydefect, finite-size charge corrections, 17 runs: 2 to 3 s each on 4 vCPUs, summing to 40 s.", "Its runs, timed or not, include those on the perfect crystal, and any on an element, but not those behind its hull of competing phases."]}}